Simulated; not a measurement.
{"formula": "NiRuIr4", "space_group": "Pmmm", "property": "magnetic ordering temperature, exchange couplings and magnons", "method": {"name": "r²SCAN linear response, with a classical Monte Carlo", "program": "The DFT code and UppASD 6.0.2"}, "notes": ["The spins are turned slightly, with all the electrons free to relax, and the energy is mapped on E = −Σ J e·e over pairs of unit vectors, so a positive J favours parallel spins.", "The response is on a k-mesh of 768 points, with 132 empty bands and a smearing of 0.1 eV.", "The model leaves out anisotropy, which can hold a collinear order against a small gain.", "The Curie–Weiss temperature is much rougher than an ordering temperature, and can have the wrong sign where couplings compete.", "A coupling's neighbours are the number of such pairs that an atom of its first site has, on average.", "The values leave out spin–orbit coupling."], "caution": "Some of these results are doubtful; see the notes after them.", "values": {"neel_temperature_K": null, "mean_field_temperature_K": null, "curie_weiss_temperature_K": 24, "model_keeps_the_order": false, "magnon_bandwidth_meV": null, "mean_spins_with_what_they_induce_μB": {"Ni": 0.41}, "chief_couplings": [{"pair": "Ni–Ni", "distance_Å": 2.7, "neighbours": 2, "spins": "opposed", "J_meV": 0.13}, {"pair": "Ni–Ni", "distance_Å": 3.78, "neighbours": 2, "spins": "opposed", "J_meV": 0.08}, {"pair": "Ni–Ni", "distance_Å": 4.64, "neighbours": 4, "spins": "parallel", "J_meV": 1.06}, {"pair": "Ni–Ni", "distance_Å": 5.39, "neighbours": 2, "spins": "parallel", "J_meV": 0.33}, {"pair": "Ni–Ni", "distance_Å": 6.58, "neighbours": 4, "spins": "opposed", "J_meV": -0.22}, {"pair": "Ni–Ni", "distance_Å": 7.97, "neighbours": 2, "spins": "opposed", "J_meV": -0.45}, {"pair": "Ni–Ni", "distance_Å": 8.03, "neighbours": 4, "spins": "opposed", "J_meV": 0.25}, {"pair": "Ni–Ni", "distance_Å": 8.09, "neighbours": 2, "spins": "opposed", "J_meV": 0.18}]}, "structure": {"cell": {"a": 2.696, "b": 3.78, "c": 7.973}, "sites": [["Ni", "1a", 0, 0, 0], ["Ru", "1h", 0.5, 0.5, 0.5], ["Ir", "2q", 0, 0, 0.3305], ["Ir", "2t", 0.5, 0.5, 0.1614]], "relaxed_in": "r²SCAN", "starting_structure": "a calculated one from the Alexandria database"}, "ground_state": {"method": "r²SCAN", "program": "dft", "energy_above_hull_meV_per_atom": 39, "magnetic_order": "antiferromagnetic", "kind_of_order_is_decided_in_this_method": false}, "notes_on_the_results": {"notes": ["In this calculation it is a metal.", "All of one atom's couplings add up to: Ni +6.17 meV. In such a sum each counts as positive where it favours this order. The model fades them out between 7 and 14 Å, and each sum is of the faded ones, though the chief couplings are given whole. In the model, parallel spins lie 0.01 meV per spin above this order, with the structure held.", "Cooled in UppASD, the model ends in another collinear order, 0.26 meV per spin below this order. That gain is 7.9% of the cooled state's energy. In that state the Ni–Ni pairs at 6.58 Å that are opposed in this order have a mean cosine of +1.00, and the Ni–Ni pairs at 8.03 Å that are opposed in this order have a mean cosine of +1.00.", "In a classical Monte Carlo (UppASD) the cooled state orders at 19 K, against 26 K in mean field. Since that state isn't the collinear order that was calculated, neither of its temperatures is given as a value. Couplings from small turns may not hold so far from the calculated order, so they suggest only that turning some spins would lower it. In one direction its order has next to no stiffness, since its layers or chains are hardly coupled or since couplings cancel, and a lone layer or chain of such spins never quite orders. So the Monte Carlo's figure is only an estimate: the temperature at which the order spreads across the finite sample that was simulated, or across one of its layers. Whether and where the real crystal orders would depend on its anisotropy and on quantum fluctuations, which are left out.", "The remaining notes are on the crystal's structure and ground state.", "The magnetic order is undecided, since the lowest states are too close to rank with confidence. Only some starts reach its moments, and DFT often gives such a metal moments that the real one lacks, so this one's may not be real.", "The moments vanish in a run with spin–orbit coupling, so the magnetic order that is given may exist only without it."]}, "run_times": {"this_property": ["r²SCAN single point (12 atoms, 96 k-points, spin-polarised, light settings): 7 s on 4 vCPUs (AMD EPYC).", "r²SCAN single point with exchange couplings (12 atoms, 768 k-points, spin-polarised): 55 min on 16 vCPUs (AMD EPYC).", "UppASD, classical Heisenberg Monte Carlo temperature scan with the model's ground state (2 spins and 150 couplings per cell, supercells of some thousands of spins): 38 s on 16 vCPUs (AMD EPYC).", "Together these used 15 vCPU-hours."]}}